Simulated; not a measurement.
{"formula": "Mg2Ge2As3P", "space_group": "C2", "property": "dielectric response", "method": {"name": "r²SCAN perturbation theory, at 0 K", "program": "dft", "known_error": "In our tests against measurements, in r²SCAN, electronic permittivities of main-group and closed-shell compounds were typically 4% too high (65 crystals), and static ones under 20 were 4% off (85, mostly measured at room temperature)."}, "notes": ["In our tests on crystals that have gaps under 1.5 eV and no Pb or Bi, the electronic permittivity was up to 40% off.", "The indices and the reflectance, at normal incidence, hold well below the gap and above the vibrations, and the polarisability is by Clausius and Mossotti's relation. A single permittivity is a mean over directions, and the single index and the reflectance follow from the mean electronic permittivity. The principal indices are listed lowest first, and the birefringence is their spread.", "Tensors have x along a and y in the plane of a and b, and a Born tensor is that of the atom at its site's listed position, with a row for each direction of the field. An element's sites are numbered in the structure's order.", "The listed frequencies are harmonic, at Γ and transverse, with each degenerate set given once. Stability away from Γ wasn't calculated.", "The static permittivity is for a cell that keeps its shape, so it leaves out any part from a piezoelectric strain.", "The remaining notes are on the crystal's structure and ground state.", "The gap in r²SCAN is typically 20 to 30% too narrow, by our tests."], "caution": "Some of these results are doubtful; see the notes after them.", "structure": {"cell": {"a": 12.411, "b": 5.931, "c": 5.892, "beta": 117.86}, "sites": [["Mg", "4c", 0.1209, 0, 0.8637], ["Ge", "4c", 0.1235, 0.488, 0.3786], ["As", "2a", 0, 0.7149, 0], ["As", "4c", 0.2501, 0.7412, 0.727], ["P", "2b", 0, 0.2741, 0.5]], "relaxed_in": "r²SCAN", "starting_structure": "a calculated one from the Open Quantum Materials Database"}, "values": {"static_permittivity": 11.7, "electronic_permittivity": 9.58, "ionic_permittivity": 2.15, "refractive_index": 3.09, "principal_refractive_indices": [3.046, 3.053, 3.183], "birefringence": 0.137, "reflectance_below_the_gap": 0.262, "electronic_polarisability_Å3_per_formula_unit": 33.9, "static_permittivity_tensor": [[12.0, 0, 0.2], [0, 11.5, 0], [0.2, 0, 11.7]], "electronic_permittivity_tensor": [[9.99, 0, 0.31], [0, 9.28, 0], [0.31, 0, 9.46]], "born_charges_e": [{"site": "Mg", "mean": 1.9, "tensor": [[1.68, -0.12, -0.21], [0.15, 2.09, -0.27], [-0.21, 0.27, 1.95]]}, {"site": "Ge", "mean": 2.14, "tensor": [[2.19, 0.3, 0.14], [-0.26, 2.09, 0.51], [0.06, -0.55, 2.15]]}, {"site": "As1", "mean": -1.92, "tensor": [[-1.98, 0, 0.26], [0, -1.94, 0], [0.19, 0, -1.85]]}, {"site": "As2", "mean": -1.93, "tensor": [[-1.77, 0.21, -0.07], [0.12, -2.06, 0.02], [0, 0.13, -1.96]]}, {"site": "P", "mean": -2.31, "tensor": [[-2.22, 0, 0.01], [0, -2.3, 0], [0.11, 0, -2.41]]}], "infrared_active_frequencies_cm-1": [83, 84, 114, 115, 123, 127, 199, 209, 220, 243, 244, 260, 262, 264, 276, 287, 291, 294, 332, 357, 363], "permittivity_that_each_adds": [0.01, 0.0, 0.01, 0.05, 0.02, 0.0, 0.0, 0.01, 0.02, 0.01, 0.01, 0.19, 0.0, 0.11, 0.24, 0.05, 0.38, 0.28, 0.27, 0.23, 0.26], "other_optical_frequencies_cm-1": [], "highest_polar_longitudinal_frequency_cm-1": 381}, "ground_state": {"method": "r²SCAN", "program": "dft", "energy_above_hull_meV_per_atom": 12, "magnetic_order": "none"}, "notes_on_the_results": {"notes": ["The k-mesh may be coarse for the vibrations. It wasn't refined further, since a small error in their forces would change the static permittivity by under 4%.", "The least direct gap is only 1.46 eV in r²SCAN, whose gaps are usually too narrow, so the electronic permittivity and the figures that follow from it may be too large. In our tests r²SCAN's ε∞ was 7% above measurement in GaAs, but 29% in Cu₂O, whose band edge has d states.", "Of the 2.15 that the ions add to the mean permittivity, 0.38 comes from the vibration at 291 cm⁻¹ (kinetic energy 58% Mg, 31% As and 10% Ge), 0.28 from that at 294 cm⁻¹ (73% Mg and 25% As) and 0.27 from that at 332 cm⁻¹ (49% P and 47% Mg). The lowest vibration that adds 0.1 or more is at 260 cm⁻¹ (52% As and 46% Ge), and adds 0.19. The polar vibrations' mean frequency, weighted by what each adds and taken over inverse squares, is 299 cm⁻¹. That leaves out those under 199 cm⁻¹, which together add only 0.10.", "The lowest optical vibration's kinetic energy is 57% As, 19% Mg and 18% Ge, and the highest one's 65% P and 24% Mg."]}, "run_times": {"this_property": ["r²SCAN DFPT Γ-point phonons, permittivity and Born charges with their ground state (8 atoms, 135 k-points, 476-point k-mesh for the density and further k-points of its own for the field's response): 2.5 min on 16 vCPUs (AMD EPYC)."]}}